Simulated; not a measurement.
{"formula": "TlInS2", "space_group": "R-3m", "property": "infrared spectrum", "method": {"name": "r²SCAN, from the harmonic vibrations at Γ and the Born charges", "program": "dft", "known_error": "In our tests of r²SCAN on 200 measured infrared and Raman lines of 41 crystals, half of the frequencies were within 1.6% and nine in ten within 7%, soft ones worst, but no intensity was compared with a measurement."}, "notes": ["By symmetry, the optical modes are A1g + Eg, seen in Raman spectra alone; and 2A2u + 2Eu, seen in infrared spectra alone.", "Only a few kinds of bond are examined in naming a mode's motion, so it may also stretch others.", "The lines are at their harmonic, transverse frequencies. Stability away from Γ wasn't calculated. Intensities are areas, averaged over directions and for a mole of the formula as it's written. A relative one has the largest as 100, and is null where symmetry forbids the line. Brackets give the direction of the field that is absorbed. Only the main shares of the kinetic energy are given.", "The values leave out spin–orbit coupling.", "The remaining notes are on the crystal's structure and ground state.", "The measured crystal that matches it was made under high pressure, and may be only metastable at normal pressure."], "caution": "The crystal's structure or ground state is in some doubt; see the notes after the results.", "values": {"infrared_active_lines": 4, "strongest_line_cm-1": 170, "its_intensity_km_per_mol": 1389, "total_intensity_km_per_mol": 2312, "highest_polar_longitudinal_frequency_cm-1": 285, "lines": [{"frequency_cm-1": 43, "symmetry": "Eu (⊥ c)", "relative_intensity": 3, "raman_active": false, "kinetic_energy": "Tl 47%, In 37%, S 17%"}, {"frequency_cm-1": 55, "symmetry": "A2u (∥ c)", "relative_intensity": 21, "raman_active": false, "kinetic_energy": "Tl 44%, S 38%, In 18%"}, {"frequency_cm-1": 170, "symmetry": "Eu (⊥ c)", "relative_intensity": 100, "raman_active": false, "kinetic_energy": "S 67%, In 33%", "motion": "stretches In–S"}, {"frequency_cm-1": 173, "symmetry": "Eg", "relative_intensity": null, "raman_active": true, "kinetic_energy": "S 100%", "motion": "stretches In–S"}, {"frequency_cm-1": 210, "symmetry": "A2u (∥ c)", "relative_intensity": 42, "raman_active": false, "kinetic_energy": "In 52%, S 45%", "motion": "stretches In–S"}, {"frequency_cm-1": 279, "symmetry": "A1g", "relative_intensity": null, "raman_active": true, "kinetic_energy": "S 100%"}]}, "structure": {"cell": {"a": 3.871, "c": 22.428}, "sites": [["Tl", "3a", 0, 0, 0], ["In", "3b", 0, 0, 0.5], ["S", "6c", 0, 0, 0.2307]], "relaxed_in": "r²SCAN", "starting_structure": "a measured one from the Crystallography Open Database"}, "ground_state": {"method": "r²SCAN", "program": "dft", "energy_above_hull_meV_per_atom": 0, "magnetic_order": "none"}, "notes_on_the_results": {"notes": ["The Born charges, as means over directions and each element's atoms, are 2.25 for Tl, 4.03 for In and −3.14 for S. A line's dipole needn't follow from the mean Born charges, since their principal values run from 1.69 to 3.39 for Tl.", "The remaining notes are on the crystal's structure and ground state.", "Without spin–orbit coupling, a narrow gap in r²SCAN of a compound of Sb, Te, Hg or Tl can be too wide as well as too narrow."]}, "run_times": {"this_property": ["r²SCAN DFPT Γ-point phonons, permittivity and Born charges with their ground state (4 atoms, 196 k-points, 784-point k-mesh for the density and further k-points of its own for the field's response): 44 s on 4 vCPUs (Intel Xeon 6975P-C).", "r²SCAN DFPT Γ-point phonons with their ground state (4 atoms, 722 k-points): 30 s on 4 vCPUs (Intel Xeon 6975P-C).", "Together these used 4.9 vCPU-minutes."]}}